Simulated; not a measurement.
{"material": "amorphous Al₈₀Sc₂₀ oxynitride with 35% N", "family": "amorphous high-κ oxides", "design": {"base": "Al", "second": "Sc", "second_percent": 20, "third": null, "third_percent": 0, "fourth": null, "fourth_percent": 0, "nitrogen": 35}, "nominal_atomic_percent": {"Al": 35.14, "N": 19.63, "O": 36.45, "Sc": 8.79}, "method": "One cell of this glass, which learned potentials quenched from the melt and DFT then relaxed. One cell's values scatter about the glass's. Springs kept the hot anions from pairing. So fast a quench leaves more disorder than a real glass has, and the composition may really crystallise or unmix. VASP then calculated the cells in r²SCAN+rVV10 at one k-point, without spin. A cell counts as relaxed if no force is over 0.15 eV/Å. A learned potential proposes how the ions follow a strain or a field, and directions in which it slides are pinned. That can leave one cell's modulus a fifth too high. The moduli are Voigt's averages, an upper bound. Neighbours are counted within 1.32 times the cation's usual distance to its three nearest anions, and their means are over the cations. The mean bond length averages each kind of bond's median. The formation energy is from the elements' crystals and molecules, whose runs had their own cutoff and k-meshes, with no correction. The electrons' responses are plain r²SCAN's. The spectrum is of independent electrons on a finer mesh, with the empty bands raised by HSE06's shift. Tauc's line is fitted where α is 30,000 to 200,000 per cm, and no gap is given where it ends well below the cells' lowest transitions. The index is at 633 nm, from ε∞ in a finite field, with that spectrum's dispersion.", "check_against_measurements": {"summary": "Against measurements on dense films and bulk glasses of oxides and oxynitrides, this method's mean error, and its root-mean-square error in a change, were: density 1% low and 5% (45 cases); Young's modulus 18% low and 21% (29 cases); index 1% high and 3% (34 cases); dielectric constant κ 3% low and 37% (76 cases); Tauc gap 13% low and 23% (31 cases, and 1 with no value). Over amorphous materials of all sorts, they were 1% high and 2% for 50 bond lengths, and 1% high and 13% for 53 coordination numbers. No formation energy or thermal conductivity was compared.", "properties": {"density": {"bar": "met", "least_change_taken_as_resolved": "12%"}, "Young's modulus": {"bar": "missed, with an error in a change of 21% (23% among films), against a bar of 11% and 64% for predicting no change", "least_change_taken_as_resolved": "26%"}, "refractive index": {"bar": "missed, with an error in a change of 4.1% among films, against a bar of 3.5% and 19% for predicting no change", "least_change_taken_as_resolved": "7%"}, "dielectric constant κ": {"bar": "missed, with an error in a change of 37% (45% among films), against a bar of 15% and 90% for predicting no change", "least_change_taken_as_resolved": "57%"}, "Tauc gap": {"bar": "missed, with an error in a change of 23%, against a bar of 9% and 39% for predicting no change", "least_change_taken_as_resolved": "26%"}, "mean bond length": {"bar": "missed, with an error in a change of 2.7% among films, against a bar of 2% and 22% for predicting no change", "least_change_taken_as_resolved": "4%"}, "mean coordination number": {"bar": "missed, with an error in a change of 13% (15% among films), against a bar of 10% and 69% for predicting no change", "least_change_taken_as_resolved": "17%"}}}, "atoms_in_the_cell": {"Al": 35, "N": 20, "O": 36, "Sc": 9}, "density_g_per_cm3": 3.212, "youngs_modulus_gpa": 164.907, "mean_coordination": 4.341, "mean_bond_length_angstrom": 1.896, "formation_energy_ev_per_atom": -2.591, "static_dielectric_constant": 10.837, "refractive_index": 1.944, "tauc_gap_ev": 4.584, "bulk_modulus_gpa": 137.96, "shear_modulus_gpa": 63.388, "electronic_dielectric_constant": 3.666, "hse06_gap_between_levels_at_gamma_ev": 3.819, "failures": [], "structure_from_the_learned_potential": {"cubic_cell_side_angstrom": 10.451, "positions_angstrom": {"Al": [[1.95, 6.517, 6.865], [2.944, 6.43, 9.874], [5.852, 5.17, 1.223], [6.659, 7.052, 3.702], [2.067, 2.298, 2.947], [2.025, 9.827, 2.732], [8.903, 5.685, 1.805], [0.958, 8.778, 9.315], [1.699, 0.838, 7.564], [0.91, 7.043, 1.582], [4.653, 0.434, 8.557], [3.903, 0.429, 5.436], [7.381, 4.293, 3.797], [7.33, 7.027, 7.06], [9.937, 3.137, 3.167], [9.602, 8.318, 3.659], [5.801, 7.625, 9.804], [8.781, 4.195, 7.477], [1.0, 4.291, 0.968], [9.089, 8.397, 0.289], [3.228, 3.907, 7.972], [0.937, 3.315, 5.918], [4.6, 7.802, 5.143], [7.279, 1.384, 3.431], [0.764, 0.357, 4.788], [4.744, 3.129, 3.324], [3.594, 9.547, 10.342], [7.221, 9.343, 1.972], [4.605, 0.512, 1.767], [1.213, 1.363, 0.089], [5.285, 5.114, 5.655], [3.95, 7.614, 1.965], [9.915, 8.663, 6.952], [3.788, 2.795, 0.529], [9.944, 0.467, 1.967]], "N": [[4.638, 6.656, 0.493], [6.233, 0.274, 2.435], [6.131, 6.801, 5.532], [7.108, 5.664, 2.574], [3.712, 1.943, 2.409], [4.05, 0.944, 10.277], [7.974, 8.89, 6.972], [0.229, 9.778, 3.339], [1.276, 5.126, 5.7], [1.363, 5.883, 0.196], [6.304, 6.547, 8.487], [7.532, 1.114, 5.259], [9.683, 3.996, 1.484], [0.856, 2.232, 4.349], [0.794, 7.615, 7.826], [0.33, 0.088, 6.561], [7.726, 8.518, 3.577], [3.523, 9.391, 1.713], [8.871, 5.947, 7.041], [10.057, 6.703, 2.856]], "O": [[4.68, 4.132, 6.988], [3.392, 0.419, 7.214], [10.055, 7.914, 5.326], [3.142, 7.004, 5.613], [8.806, 9.756, 1.357], [9.49, 8.927, 9.113], [9.777, 3.057, 6.58], [4.941, 9.474, 5.429], [9.007, 6.628, 0.26], [9.656, 4.179, 9.053], [4.951, 7.528, 3.379], [6.075, 0.795, 7.699], [1.704, 4.057, 2.655], [4.244, 4.639, 4.258], [9.079, 4.269, 4.178], [2.768, 5.628, 8.224], [6.699, 4.14, 5.374], [2.387, 7.09, 2.617], [1.469, 0.171, 9.231], [5.067, 9.229, 9.26], [6.907, 4.244, 0.108], [7.282, 3.382, 7.849], [6.527, 2.946, 3.103], [0.523, 8.532, 0.646], [4.577, 4.063, 1.636], [4.63, 1.963, 5.02], [4.174, 3.633, 9.425], [8.956, 1.658, 2.862], [2.529, 10.408, 4.407], [7.089, 8.503, 0.306], [8.537, 1.119, 8.684], [9.968, 1.458, 0.401], [2.682, 8.225, 9.642], [1.989, 2.692, 7.322], [1.408, 0.903, 1.837], [1.941, 2.954, 0.191]], "Sc": [[9.872, 5.92, 5.187], [2.462, 5.544, 3.999], [6.183, 2.351, 6.327], [6.993, 9.605, 5.314], [5.979, 4.565, 8.786], [7.52, 9.944, 8.732], [10.056, 6.154, 9.013], [9.003, 1.231, 6.786], [8.676, 2.988, 10.3]]}}, "structure_relaxed_by_dft": {"cubic_cell_side_angstrom": 10.447, "positions_angstrom": {"Al": [[1.961, 6.509, 6.855], [2.945, 6.42, 9.866], [5.854, 5.168, 1.221], [6.657, 7.052, 3.698], [2.07, 2.285, 2.964], [2.032, 9.833, 2.742], [8.903, 5.68, 1.81], [0.978, 8.765, 9.301], [1.692, 0.849, 7.573], [0.911, 7.041, 1.58], [4.645, 0.454, 8.549], [3.897, 0.435, 5.44], [7.379, 4.289, 3.806], [7.322, 7.033, 7.051], [9.944, 3.145, 3.167], [9.605, 8.317, 3.651], [5.792, 7.622, 9.782], [8.777, 4.188, 7.484], [0.997, 4.277, 0.958], [9.105, 8.401, 0.271], [3.221, 3.901, 7.977], [0.92, 3.314, 5.924], [4.595, 7.804, 5.13], [7.294, 1.385, 3.413], [0.746, 0.358, 4.799], [4.742, 3.129, 3.315], [3.593, 9.548, 10.333], [7.231, 9.334, 1.946], [4.611, 0.518, 1.75], [1.216, 1.362, 0.095], [5.265, 5.123, 5.654], [3.95, 7.612, 1.96], [9.906, 8.672, 6.974], [3.787, 2.793, 0.536], [9.953, 0.467, 1.967]], "N": [[4.648, 6.652, 0.489], [6.268, 0.302, 2.368], [6.129, 6.814, 5.524], [7.112, 5.659, 2.576], [3.711, 1.938, 2.399], [4.066, 0.947, 10.276], [7.963, 8.905, 6.982], [0.239, 9.77, 3.34], [1.262, 5.125, 5.702], [1.364, 5.877, 0.198], [6.29, 6.539, 8.465], [7.548, 1.106, 5.251], [9.677, 3.998, 1.479], [0.85, 2.233, 4.365], [0.805, 7.603, 7.81], [0.31, 0.089, 6.581], [7.726, 8.514, 3.563], [3.524, 9.393, 1.715], [8.856, 5.941, 7.041], [10.067, 6.696, 2.866]], "O": [[4.675, 4.126, 6.986], [3.386, 0.436, 7.211], [10.008, 7.931, 5.336], [3.149, 6.982, 5.595], [8.825, 9.738, 1.357], [9.508, 8.891, 9.077], [9.766, 3.039, 6.599], [4.933, 9.478, 5.416], [9.003, 6.63, 0.27], [9.649, 4.179, 9.057], [4.953, 7.523, 3.37], [6.067, 0.807, 7.682], [1.694, 4.039, 2.651], [4.231, 4.629, 4.257], [9.079, 4.273, 4.184], [2.768, 5.622, 8.219], [6.692, 4.163, 5.383], [2.391, 7.078, 2.603], [1.482, 0.164, 9.237], [5.069, 9.233, 9.238], [6.905, 4.23, 0.107], [7.287, 3.356, 7.84], [6.522, 2.942, 3.125], [0.529, 8.515, 0.628], [4.585, 4.062, 1.638], [4.634, 1.96, 5.007], [4.175, 3.634, 9.428], [8.973, 1.659, 2.866], [2.521, 10.428, 4.417], [7.094, 8.512, 0.267], [8.498, 1.093, 8.735], [9.969, 1.46, 0.404], [2.693, 8.211, 9.645], [1.975, 2.697, 7.338], [1.406, 0.908, 1.842], [1.941, 2.953, 0.175]], "Sc": [[9.852, 5.932, 5.191], [2.444, 5.533, 3.983], [6.175, 2.362, 6.307], [6.989, 9.594, 5.311], [5.978, 4.552, 8.778], [7.469, 9.921, 8.755], [10.05, 6.165, 9.014], [8.962, 1.227, 6.833], [8.658, 2.969, 10.299]]}}, "run_times": ["melt and quench on the learned potential PET-MAD-S 1.6 (with VASP's single points, to correct its pressure), 6 runs (98 to 100 atoms): 4,603 to 7,067 s each on 4 vCPUs (AMD EPYC, Intel Xeon).", "r²SCAN+rVV10 relaxation in VASP, 6 runs (98 to 100 atoms): 244 to 1,277 s each on 16 vCPUs (AMD EPYC).", "r²SCAN response to a field in VASP, 4 runs (98 to 100 atoms): 483 to 1,285 s each on 16 vCPUs (AMD EPYC, Intel Xeon).", "r²SCAN+rVV10 force constants in VASP, 4 runs (98 to 100 atoms): 429 to 625 s each on 16 vCPUs (AMD EPYC, Intel Xeon).", "r²SCAN+rVV10 elastic constants in VASP, 6 runs (98 to 100 atoms): 585 to 769 s each on 16 vCPUs (AMD EPYC, Intel Xeon).", "HSE06 levels in VASP, 4 runs (98 to 100 atoms): 104 to 190 s each on 16 vCPUs (AMD EPYC, Intel Xeon).", "r²SCAN optical spectrum in VASP, 4 runs (98 to 100 atoms): 395 to 563 s each on 16 vCPUs (AMD EPYC, Intel Xeon)."]}